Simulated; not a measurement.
{"series": "F atoms in place of O in amorphous In–Ga–Zn oxide (In:Ga:Zn = 1:1:2)", "what_changes": "the site, named by the metals about the O that was taken out", "about": "These values are gathered from the members' own records, and the series may have further members that aren't given here. A pair of members is compared in the methods that have both. The methods disagree on it if two put it in opposite orders, each by more than any stated margin, and it's otherwise too close to tell if one is within that margin. Signs are counted likewise. A percentage is null where the mean size is within the margin. Agreement between methods doesn't show that they're right.", "quantities": [{"quantity": "the level (+1/−1) from the conduction edge, in eV", "methods_and_checks": ["Plane-wave PAW DFT in our DFT code, in periodic amorphous cells of about 72 metal atoms that a learned potential quenched and r²SCAN relaxed. r²SCAN found the structures, and the hybrids are single points there. DD-PBE0 has 1/ε∞ of exact exchange, and HISS is a double range-separated hybrid. Each site is an O that was chosen at random, apart from its cell's others. \"HSE06, relaxed\" is no single point, but has each structure converged again in HSE06. At each charge DFT relaxed starting structures about the site. Where a first round of those gave a form of the wanted sort, with an even number of electrons, a learned potential proposed more. The lowest form of that sort was taken, which needn't be the lowest in the cell. Where hops were searched, it then settled, step by step, into any lower minimum that it reaches with its charge kept, either over less than 0.2 eV or, if that minimum is no hop away, by a way no higher than its lowest hop. The film wasn't annealed about it. At +1 it's the ion F⁻ at the chosen O's site, or within 2.5 Å of it. At −1, r²SCAN searched for a form that traps two further electrons on metals, of which one lies within 4.2 Å of that site or of the ion. Where there is none, or the level (+1/−1) lies over the conduction edge, it's a shallow donor as far as this search shows, and any such trap is at most metastable. Its starts had the ion at or beside its site, so that form and level are for an ion that has had no time to diffuse away. Parting into a neutral vacancy and a distant ion is often lower, and is estimated apart, where both were calculated. That adds the vacancy's formation energy to that of the added ion that is its cell's lowest in r²SCAN, with no interaction or barrier. Charge 0 wasn't searched, since all three traps of one electron that we tested gave it to the band in a larger cell. A formation energy has the Fermi level at the same method's conduction edge, counts F from ½F₂ and O from ½O₂ at rest, and has Kumagai and Oba's correction for a charge's images. A level (q/q′) is the Fermi level at which those charges' lowest forms tie. Unless they say otherwise, levels are counted from the same method's conduction edge in the perfect cell, with its atoms at rest, so a positive one is in the band. The valence edge is that cell's highest filled level, and a level under it means that the holes would rather be in the band. Two charges' forms may lie at different places, and what is calculated from both then includes the energy of that move. A site that has no such form, as one that traps nothing, has no value. At 30 sites of ten such defects in three compositions, r²SCAN's search was repeated with up to twice the starts and other random shakes. Of their 55 forms, 51 kept their energy within 0.05 eV. The other four differed by 0.3 to 0.5 eV (20 to 35% of r²SCAN's mean gap), two each way, so a search can miss a lower form. The two that fell were among the five traps beside F or Cl, so the level (+1/−1) may well be too high, there by 0.15 eV. In cells four times as large, relaxed again in r²SCAN at the lower cutoff and with no new search, 55 formation energies moved by 0.13 eV, and 39 levels by 0.12 (root mean squares; both about 9% of that gap). Those of charged added O, of two holes and of two trapped electrons moved by up to 0.5. At the same structures, 16 r²SCAN levels differed in VASP by 0.04 eV, and 47 formation energies by 0.08 (root mean squares; 3 and 6% of that gap). From each method's conduction edge, 27 two-electron levels of added O, and of N, F or Cl in an O's place, lay on average 0.60 eV higher in r²SCAN than in the RPA with G₀W₀'s edge, and 0.42 higher in HSE06 (20 and 14% of G₀W₀'s gap). DD-PBE0's and HISS's differed from the RPA's by 2 and 4% of it (root mean squares). No energy or level of this defect in an amorphous film was compared with a measurement, so those and their trends with composition are unchecked. In crystals, the enthalpies of making ZnF₂ and GaF₃ from their metals' oxides and F₂, with O₂ given off, were compared with measured ones, at 298 K and with r²SCAN's harmonic modes. HSE06's were 2.5% off (0.05 eV for each F; a root mean square), within our bar of 0.2 eV, r²SCAN's and DD-PBE0's 3%, and HISS's 6%. In crystalline In₂O₃ and ZnO, r²SCAN's search found no form that traps further electrons. That agrees with measured films of In₂O₃ and (Mg,Zn)O, in which F is a shallow donor, though most of their F gives no carrier. HSE06's gap of amorphous InGaZnO₄ is 21% under measured ones, and DD-PBE0's and HISS's are 8 to 9% over."], "members": [{"member": "cell 1, site 132 (Ga2Zn)", "note": "Its charges' forms lie 2.3 Å apart. A form of it settled lower while its hops were searched. One of its forms is shallow in r²SCAN.", "HSE06": 0.79, "DD-PBE0": 0.41}, {"member": "cell 1, site 73 (In2Zn2)", "note": "A form of it settled lower while its hops were searched. One of its forms is shallow in r²SCAN.", "HSE06": 0.34, "DD-PBE0": -0.07, "HISS": 0.06, "HSE06, relaxed": 0.3}, {"member": "cell 2, site 115 (InGaZn2)", "note": "Its charges' forms lie 2.7 Å apart. One of its forms is shallow in r²SCAN.", "HSE06": 0.69, "DD-PBE0": 0.32, "HISS": 0.53, "HSE06, relaxed": 0.66}, {"member": "cell 2, site 126 (In3Zn)", "note": "A form of it settled lower while its hops were searched.", "r²SCAN": 0.39, "HSE06": 0.15, "DD-PBE0": -0.25, "HISS": -0.1, "HSE06, relaxed": 0.12}, {"member": "cell 3, site 109 (In2Zn2)", "note": "One of its forms is shallow in r²SCAN.", "DD-PBE0": 0.7, "HISS": 0.96}, {"member": "cell 3, site 120 (InZn2)", "note": "One of its forms is shallow in r²SCAN.", "HSE06": 0.74, "DD-PBE0": 0.32, "HISS": 0.34}, {"member": "cell 4, site 107 (InZn2)", "note": "One of its forms is shallow in r²SCAN.", "HSE06": 0.32, "DD-PBE0": -0.09, "HISS": 0.02, "HSE06, relaxed": 0.28}, {"member": "cell 4, site 136 (InGaZn2)", "note": "Its charges' forms lie 3.1 Å apart.", "r²SCAN": 0.45, "DD-PBE0": -0.17, "HISS": -0.03, "HSE06, relaxed": 0.2}, {"member": "cell 5, site 159 (Ga2Zn)", "note": "One of its forms is shallow in r²SCAN.", "HSE06": 0.45, "DD-PBE0": 0.05, "HISS": 0.16, "HSE06, relaxed": 0.43}, {"member": "cell 5, site 81 (InGaZn2)", "note": "One of its forms is shallow in r²SCAN.", "DD-PBE0": 0.17, "HISS": 0.33, "HSE06, relaxed": 0.54}, {"member": "cell 6, site 116 (InZn3)", "note": "A form of it settled lower while its hops were searched. One of its forms is shallow in r²SCAN.", "HSE06": 0.33, "DD-PBE0": -0.06, "HISS": 0.08, "HSE06, relaxed": 0.3}, {"member": "cell 6, site 156 (Ga2Zn)", "note": "A form of it settled lower while its hops were searched. One of its forms is shallow in r²SCAN.", "HSE06": 0.88, "DD-PBE0": 0.5, "HISS": 0.69, "HSE06, relaxed": 0.84}, {"member": "cell 7, site 108 (GaZn2)", "note": "Its defect led to a lower form of the cell. One of its forms is shallow in r²SCAN.", "HSE06": 0.9, "DD-PBE0": 0.52, "HISS": 0.7, "HSE06, relaxed": 0.86}, {"member": "cell 7, site 139 (GaZn3)", "r²SCAN": 0.85, "HSE06": 0.67, "DD-PBE0": 0.28, "HISS": 0.45}, {"member": "cell 8, site 133 (In2Zn2)", "note": "One of its forms is shallow in r²SCAN.", "HSE06": 0.81, "DD-PBE0": 0.39, "HISS": 0.4}, {"member": "cell 8, site 79 (Ga2Zn)", "note": "Its charges' forms lie 2.6 Å apart.", "r²SCAN": 0.73, "HSE06": 0.6, "DD-PBE0": 0.21, "HISS": 0.38, "HSE06, relaxed": 0.57}]}, {"quantity": "the formation energy at charge +1, in eV", "methods_and_checks": ["Plane-wave PAW DFT in our DFT code, in periodic amorphous cells of about 72 metal atoms that a learned potential quenched and r²SCAN relaxed. r²SCAN found the structures, and the hybrids are single points there. DD-PBE0 has 1/ε∞ of exact exchange, and HISS is a double range-separated hybrid. Each site is an O that was chosen at random, apart from its cell's others. \"HSE06, relaxed\" is no single point, but has each structure converged again in HSE06. At each charge DFT relaxed starting structures about the site. Where a first round of those gave a form of the wanted sort, with an even number of electrons, a learned potential proposed more. The lowest form of that sort was taken, which needn't be the lowest in the cell. Where hops were searched, it then settled, step by step, into any lower minimum that it reaches with its charge kept, either over less than 0.2 eV or, if that minimum is no hop away, by a way no higher than its lowest hop. The film wasn't annealed about it. At +1 it's the ion F⁻ at the chosen O's site, or within 2.5 Å of it. At −1, r²SCAN searched for a form that traps two further electrons on metals, of which one lies within 4.2 Å of that site or of the ion. Where there is none, or the level (+1/−1) lies over the conduction edge, it's a shallow donor as far as this search shows, and any such trap is at most metastable. Its starts had the ion at or beside its site, so that form and level are for an ion that has had no time to diffuse away. Parting into a neutral vacancy and a distant ion is often lower, and is estimated apart, where both were calculated. That adds the vacancy's formation energy to that of the added ion that is its cell's lowest in r²SCAN, with no interaction or barrier. Charge 0 wasn't searched, since all three traps of one electron that we tested gave it to the band in a larger cell. A formation energy has the Fermi level at the same method's conduction edge, counts F from ½F₂ and O from ½O₂ at rest, and has Kumagai and Oba's correction for a charge's images. A level (q/q′) is the Fermi level at which those charges' lowest forms tie. Unless they say otherwise, levels are counted from the same method's conduction edge in the perfect cell, with its atoms at rest, so a positive one is in the band. The valence edge is that cell's highest filled level, and a level under it means that the holes would rather be in the band. Two charges' forms may lie at different places, and what is calculated from both then includes the energy of that move. A site that has no such form, as one that traps nothing, has no value. At 30 sites of ten such defects in three compositions, r²SCAN's search was repeated with up to twice the starts and other random shakes. Of their 55 forms, 51 kept their energy within 0.05 eV. The other four differed by 0.3 to 0.5 eV (20 to 35% of r²SCAN's mean gap), two each way, so a search can miss a lower form. The two that fell were among the five traps beside F or Cl, so the level (+1/−1) may well be too high, there by 0.15 eV. In cells four times as large, relaxed again in r²SCAN at the lower cutoff and with no new search, 55 formation energies moved by 0.13 eV, and 39 levels by 0.12 (root mean squares; both about 9% of that gap). Those of charged added O, of two holes and of two trapped electrons moved by up to 0.5. At the same structures, 16 r²SCAN levels differed in VASP by 0.04 eV, and 47 formation energies by 0.08 (root mean squares; 3 and 6% of that gap). From each method's conduction edge, 27 two-electron levels of added O, and of N, F or Cl in an O's place, lay on average 0.60 eV higher in r²SCAN than in the RPA with G₀W₀'s edge, and 0.42 higher in HSE06 (20 and 14% of G₀W₀'s gap). DD-PBE0's and HISS's differed from the RPA's by 2 and 4% of it (root mean squares). No energy or level of this defect in an amorphous film was compared with a measurement, so those and their trends with composition are unchecked. In crystals, the enthalpies of making ZnF₂ and GaF₃ from their metals' oxides and F₂, with O₂ given off, were compared with measured ones, at 298 K and with r²SCAN's harmonic modes. HSE06's were 2.5% off (0.05 eV for each F; a root mean square), within our bar of 0.2 eV, r²SCAN's and DD-PBE0's 3%, and HISS's 6%. In crystalline In₂O₃ and ZnO, r²SCAN's search found no form that traps further electrons. That agrees with measured films of In₂O₃ and (Mg,Zn)O, in which F is a shallow donor, though most of their F gives no carrier. HSE06's gap of amorphous InGaZnO₄ is 21% under measured ones, and DD-PBE0's and HISS's are 8 to 9% over."], "members": [{"member": "cell 1, site 132 (Ga2Zn)", "note": "Its own metals are InGa. A form of it settled lower while its hops were searched.", "r²SCAN": -0.79, "HSE06": -0.54, "HISS": -0.16, "HSE06, relaxed": -0.49}, {"member": "cell 1, site 73 (In2Zn2)", "note": "A form of it settled lower while its hops were searched.", "r²SCAN": -1.39, "HSE06": -1.23, "DD-PBE0": -0.85, "HISS": -0.91}, {"member": "cell 2, site 115 (InGaZn2)", "note": "Its own metals are InZn2.", "r²SCAN": -0.87, "HSE06": -0.61, "DD-PBE0": -0.18, "HISS": -0.16}, {"member": "cell 2, site 126 (In3Zn)", "note": "Its own metals are In2Zn. A form of it settled lower while its hops were searched.", "r²SCAN": -0.79, "HSE06": -0.53, "DD-PBE0": -0.12, "HISS": -0.19, "HSE06, relaxed": -0.51}, {"member": "cell 3, site 109 (In2Zn2)", "note": "Its own metals are In2Zn.", "r²SCAN": -0.85, "HSE06": -0.68, "DD-PBE0": -0.29, "HISS": -0.39, "HSE06, relaxed": -0.62}, {"member": "cell 3, site 120 (InZn2)", "note": "Its own metals are InZn. ", "r²SCAN": -1.35, "DD-PBE0": -0.62, "HISS": -0.54}, {"member": "cell 4, site 107 (InZn2)", "r²SCAN": -1.22, "HSE06": -1.0, "DD-PBE0": -0.6, "HISS": -0.67}, {"member": "cell 4, site 136 (InGaZn2)", "note": "Its own metals are InZn2.", "r²SCAN": -0.73, "HSE06": -0.51, "DD-PBE0": -0.1, "HISS": -0.08, "HSE06, relaxed": -0.47}, {"member": "cell 5, site 159 (Ga2Zn)", "r²SCAN": -0.31, "HSE06": -0.05, "DD-PBE0": 0.36, "HISS": 0.34, "HSE06, relaxed": -0.03}, {"member": "cell 5, site 81 (InGaZn2)", "note": "Its own metals are InZn2.", "HSE06": -0.51, "DD-PBE0": -0.12, "HISS": -0.24, "HSE06, relaxed": -0.49}, {"member": "cell 6, site 116 (InZn3)", "note": "Its own metals are InZn. A form of it settled lower while its hops were searched.", "r²SCAN": -1.27, "HISS": -0.61}, {"member": "cell 6, site 156 (Ga2Zn)", "note": "Its own metals are Ga2. A form of it settled lower while its hops were searched.", "HSE06": -0.74, "DD-PBE0": -0.34, "HISS": -0.4, "HSE06, relaxed": -0.7}, {"member": "cell 7, site 108 (GaZn2)", "note": "Its defect led to a lower form of the cell.", "r²SCAN": -0.87, "HSE06": -0.65, "DD-PBE0": -0.25, "HISS": -0.31, "HSE06, relaxed": -0.62}, {"member": "cell 7, site 139 (GaZn3)", "r²SCAN": -0.6, "HSE06": -0.33, "DD-PBE0": 0.1, "HISS": 0.1, "HSE06, relaxed": -0.31}, {"member": "cell 8, site 133 (In2Zn2)", "note": "Its own metals are In2Zn.", "r²SCAN": -1.11, "HSE06": -0.9, "DD-PBE0": -0.51, "HISS": -0.61, "HSE06, relaxed": -0.87}, {"member": "cell 8, site 79 (Ga2Zn)", "note": "Its own metals are GaZn.", "r²SCAN": -0.96, "HSE06": -0.74, "DD-PBE0": -0.34, "HISS": -0.38, "HSE06, relaxed": -0.71}]}, {"quantity": "the formation energy at charge −1, in eV", "methods_and_checks": ["Plane-wave PAW DFT in our DFT code, in periodic amorphous cells of about 72 metal atoms that a learned potential quenched and r²SCAN relaxed. r²SCAN found the structures, and the hybrids are single points there. DD-PBE0 has 1/ε∞ of exact exchange, and HISS is a double range-separated hybrid. Each site is an O that was chosen at random, apart from its cell's others. \"HSE06, relaxed\" is no single point, but has each structure converged again in HSE06. At each charge DFT relaxed starting structures about the site. Where a first round of those gave a form of the wanted sort, with an even number of electrons, a learned potential proposed more. The lowest form of that sort was taken, which needn't be the lowest in the cell. Where hops were searched, it then settled, step by step, into any lower minimum that it reaches with its charge kept, either over less than 0.2 eV or, if that minimum is no hop away, by a way no higher than its lowest hop. The film wasn't annealed about it. At +1 it's the ion F⁻ at the chosen O's site, or within 2.5 Å of it. At −1, r²SCAN searched for a form that traps two further electrons on metals, of which one lies within 4.2 Å of that site or of the ion. Where there is none, or the level (+1/−1) lies over the conduction edge, it's a shallow donor as far as this search shows, and any such trap is at most metastable. Its starts had the ion at or beside its site, so that form and level are for an ion that has had no time to diffuse away. Parting into a neutral vacancy and a distant ion is often lower, and is estimated apart, where both were calculated. That adds the vacancy's formation energy to that of the added ion that is its cell's lowest in r²SCAN, with no interaction or barrier. Charge 0 wasn't searched, since all three traps of one electron that we tested gave it to the band in a larger cell. A formation energy has the Fermi level at the same method's conduction edge, counts F from ½F₂ and O from ½O₂ at rest, and has Kumagai and Oba's correction for a charge's images. A level (q/q′) is the Fermi level at which those charges' lowest forms tie. Unless they say otherwise, levels are counted from the same method's conduction edge in the perfect cell, with its atoms at rest, so a positive one is in the band. The valence edge is that cell's highest filled level, and a level under it means that the holes would rather be in the band. Two charges' forms may lie at different places, and what is calculated from both then includes the energy of that move. A site that has no such form, as one that traps nothing, has no value. At 30 sites of ten such defects in three compositions, r²SCAN's search was repeated with up to twice the starts and other random shakes. Of their 55 forms, 51 kept their energy within 0.05 eV. The other four differed by 0.3 to 0.5 eV (20 to 35% of r²SCAN's mean gap), two each way, so a search can miss a lower form. The two that fell were among the five traps beside F or Cl, so the level (+1/−1) may well be too high, there by 0.15 eV. In cells four times as large, relaxed again in r²SCAN at the lower cutoff and with no new search, 55 formation energies moved by 0.13 eV, and 39 levels by 0.12 (root mean squares; both about 9% of that gap). Those of charged added O, of two holes and of two trapped electrons moved by up to 0.5. At the same structures, 16 r²SCAN levels differed in VASP by 0.04 eV, and 47 formation energies by 0.08 (root mean squares; 3 and 6% of that gap). From each method's conduction edge, 27 two-electron levels of added O, and of N, F or Cl in an O's place, lay on average 0.60 eV higher in r²SCAN than in the RPA with G₀W₀'s edge, and 0.42 higher in HSE06 (20 and 14% of G₀W₀'s gap). DD-PBE0's and HISS's differed from the RPA's by 2 and 4% of it (root mean squares). No energy or level of this defect in an amorphous film was compared with a measurement, so those and their trends with composition are unchecked. In crystals, the enthalpies of making ZnF₂ and GaF₃ from their metals' oxides and F₂, with O₂ given off, were compared with measured ones, at 298 K and with r²SCAN's harmonic modes. HSE06's were 2.5% off (0.05 eV for each F; a root mean square), within our bar of 0.2 eV, r²SCAN's and DD-PBE0's 3%, and HISS's 6%. In crystalline In₂O₃ and ZnO, r²SCAN's search found no form that traps further electrons. That agrees with measured films of In₂O₃ and (Mg,Zn)O, in which F is a shallow donor, though most of their F gives no carrier. HSE06's gap of amorphous InGaZnO₄ is 21% under measured ones, and DD-PBE0's and HISS's are 8 to 9% over."], "members": [{"member": "cell 1, site 132 (Ga2Zn)", "note": "One of its forms is shallow in r²SCAN.", "DD-PBE0": 0.68, "HISS": 1.09}, {"member": "cell 1, site 73 (In2Zn2)", "note": "Its own metals are InZn. One of its forms is shallow in r²SCAN.", "HISS": -0.78}, {"member": "cell 2, site 115 (InGaZn2)", "note": "Its own metals are GaZn2. One of its forms is shallow in r²SCAN.", "r²SCAN": 0.8, "HSE06": 0.78, "DD-PBE0": 0.45, "HISS": 0.91, "HSE06, relaxed": 0.74}, {"member": "cell 2, site 126 (In3Zn)", "note": "Its own metals are InZn.", "r²SCAN": 0.0, "HSE06": -0.24, "DD-PBE0": -0.62, "HISS": -0.39, "HSE06, relaxed": -0.27}, {"member": "cell 3, site 109 (In2Zn2)", "note": "Its own metals are In2Zn. One of its forms is shallow in r²SCAN.", "HSE06": 1.45, "DD-PBE0": 1.11, "HISS": 1.53, "HSE06, relaxed": 1.4}, {"member": "cell 3, site 120 (InZn2)", "note": "Its own metals are InZn. One of its forms is shallow in r²SCAN.", "HSE06": 0.43, "DD-PBE0": 0.01, "HISS": 0.15}, {"member": "cell 4, site 107 (InZn2)", "note": "Its own metals are Zn2. One of its forms is shallow in r²SCAN.", "r²SCAN": -0.1, "HSE06": -0.37, "DD-PBE0": -0.78, "HISS": -0.62, "HSE06, relaxed": -0.42}, {"member": "cell 4, site 136 (InGaZn2)", "note": "Its own metals are GaZn.", "r²SCAN": 0.16, "HSE06": -0.04, "DD-PBE0": -0.44, "HSE06, relaxed": -0.07}, {"member": "cell 5, site 159 (Ga2Zn)", "note": "Its own metals are Zn3. One of its forms is shallow in r²SCAN.", "HSE06": 0.86, "DD-PBE0": 0.46, "HISS": 0.66}, {"member": "cell 5, site 81 (InGaZn2)", "note": "Its own metals are InZn3. One of its forms is shallow in r²SCAN.", "HSE06": 0.61, "HISS": 0.42}, {"member": "cell 6, site 116 (InZn3)", "note": "Its own metals are InZn2. One of its forms is shallow in r²SCAN.", "HSE06": -0.32, "DD-PBE0": -0.69, "HISS": -0.45, "HSE06, relaxed": -0.36}, {"member": "cell 6, site 156 (Ga2Zn)", "note": "Its own metals are Ga2. One of its forms is shallow in r²SCAN.", "HSE06": 1.02, "DD-PBE0": 0.66, "HISS": 0.99, "HSE06, relaxed": 0.99}, {"member": "cell 7, site 108 (GaZn2)", "note": "Its own metals are GaZn. Its defect led to a lower form of the cell. One of its forms is shallow in r²SCAN.", "HSE06": 1.15, "DD-PBE0": 0.79, "HISS": 1.08}, {"member": "cell 7, site 139 (GaZn3)", "HSE06": 1.02, "DD-PBE0": 0.65, "HISS": 1.0}, {"member": "cell 8, site 133 (In2Zn2)", "note": "Its own metals are InZn2. One of its forms is shallow in r²SCAN.", "HSE06": 0.71, "DD-PBE0": 0.27, "HISS": 0.2}, {"member": "cell 8, site 79 (Ga2Zn)", "note": "Its own metals are InGa.", "r²SCAN": 0.49, "HSE06": 0.47, "DD-PBE0": 0.08, "HISS": 0.37, "HSE06, relaxed": 0.42}]}, {"quantity": "the Fermi level at which the ion at charge +1 would take two electrons and part into a neutral vacancy and a distant ion, from the conduction edge, in eV", "methods_and_checks": ["Plane-wave PAW DFT in our DFT code, in periodic amorphous cells of about 72 metal atoms that a learned potential quenched and r²SCAN relaxed. r²SCAN found the structures, and the hybrids are single points there. DD-PBE0 has 1/ε∞ of exact exchange, and HISS is a double range-separated hybrid. Each site is an O that was chosen at random, apart from its cell's others. \"HSE06, relaxed\" is no single point, but has each structure converged again in HSE06. At each charge DFT relaxed starting structures about the site. Where a first round of those gave a form of the wanted sort, with an even number of electrons, a learned potential proposed more. The lowest form of that sort was taken, which needn't be the lowest in the cell. Where hops were searched, it then settled, step by step, into any lower minimum that it reaches with its charge kept, either over less than 0.2 eV or, if that minimum is no hop away, by a way no higher than its lowest hop. The film wasn't annealed about it. At +1 it's the ion F⁻ at the chosen O's site, or within 2.5 Å of it. At −1, r²SCAN searched for a form that traps two further electrons on metals, of which one lies within 4.2 Å of that site or of the ion. Where there is none, or the level (+1/−1) lies over the conduction edge, it's a shallow donor as far as this search shows, and any such trap is at most metastable. Its starts had the ion at or beside its site, so that form and level are for an ion that has had no time to diffuse away. Parting into a neutral vacancy and a distant ion is often lower, and is estimated apart, where both were calculated. That adds the vacancy's formation energy to that of the added ion that is its cell's lowest in r²SCAN, with no interaction or barrier. Charge 0 wasn't searched, since all three traps of one electron that we tested gave it to the band in a larger cell. A formation energy has the Fermi level at the same method's conduction edge, counts F from ½F₂ and O from ½O₂ at rest, and has Kumagai and Oba's correction for a charge's images. A level (q/q′) is the Fermi level at which those charges' lowest forms tie. Unless they say otherwise, levels are counted from the same method's conduction edge in the perfect cell, with its atoms at rest, so a positive one is in the band. The valence edge is that cell's highest filled level, and a level under it means that the holes would rather be in the band. Two charges' forms may lie at different places, and what is calculated from both then includes the energy of that move. A site that has no such form, as one that traps nothing, has no value. At 30 sites of ten such defects in three compositions, r²SCAN's search was repeated with up to twice the starts and other random shakes. Of their 55 forms, 51 kept their energy within 0.05 eV. The other four differed by 0.3 to 0.5 eV (20 to 35% of r²SCAN's mean gap), two each way, so a search can miss a lower form. The two that fell were among the five traps beside F or Cl, so the level (+1/−1) may well be too high, there by 0.15 eV. In cells four times as large, relaxed again in r²SCAN at the lower cutoff and with no new search, 55 formation energies moved by 0.13 eV, and 39 levels by 0.12 (root mean squares; both about 9% of that gap). Those of charged added O, of two holes and of two trapped electrons moved by up to 0.5. At the same structures, 16 r²SCAN levels differed in VASP by 0.04 eV, and 47 formation energies by 0.08 (root mean squares; 3 and 6% of that gap). From each method's conduction edge, 27 two-electron levels of added O, and of N, F or Cl in an O's place, lay on average 0.60 eV higher in r²SCAN than in the RPA with G₀W₀'s edge, and 0.42 higher in HSE06 (20 and 14% of G₀W₀'s gap). DD-PBE0's and HISS's differed from the RPA's by 2 and 4% of it (root mean squares). No energy or level of this defect in an amorphous film was compared with a measurement, so those and their trends with composition are unchecked. In crystals, the enthalpies of making ZnF₂ and GaF₃ from their metals' oxides and F₂, with O₂ given off, were compared with measured ones, at 298 K and with r²SCAN's harmonic modes. HSE06's were 2.5% off (0.05 eV for each F; a root mean square), within our bar of 0.2 eV, r²SCAN's and DD-PBE0's 3%, and HISS's 6%. In crystalline In₂O₃ and ZnO, r²SCAN's search found no form that traps further electrons. That agrees with measured films of In₂O₃ and (Mg,Zn)O, in which F is a shallow donor, though most of their F gives no carrier. HSE06's gap of amorphous InGaZnO₄ is 21% under measured ones, and DD-PBE0's and HISS's are 8 to 9% over."], "members": [{"member": "cell 1, site 132 (Ga2Zn)", "note": "A form of it settled lower while its hops were searched.", "r²SCAN": 0.33, "HSE06": 0.17, "DD-PBE0": -0.21, "HISS": 0.02, "HSE06, relaxed": 0.13}, {"member": "cell 1, site 73 (In2Zn2)", "note": "A form of it settled lower while its hops were searched.", "r²SCAN": 0.4, "HSE06": 0.24, "HISS": 0.08, "HSE06, relaxed": 0.19}, {"member": "cell 2, site 115 (InGaZn2)", "r²SCAN": 0.67, "HSE06": 0.48, "DD-PBE0": 0.08, "HISS": 0.2, "HSE06, relaxed": 0.45}, {"member": "cell 2, site 126 (In3Zn)", "note": "A form of it settled lower while its hops were searched.", "r²SCAN": 0.44, "HSE06": 0.21, "DD-PBE0": -0.19, "HISS": -0.05, "HSE06, relaxed": 0.19}, {"member": "cell 3, site 109 (In2Zn2)", "HSE06": 0.64, "DD-PBE0": 0.25, "HISS": 0.41}, {"member": "cell 4, site 107 (InZn2)", "r²SCAN": 0.37, "HSE06": 0.15, "DD-PBE0": -0.26, "HISS": -0.17, "HSE06, relaxed": 0.12}, {"member": "cell 4, site 136 (InGaZn2)", "r²SCAN": 0.1, "HSE06": -0.13, "DD-PBE0": -0.54, "HISS": -0.49, "HSE06, relaxed": -0.17}, {"member": "cell 5, site 159 (Ga2Zn)", "r²SCAN": 0.46, "HSE06": 0.26, "DD-PBE0": -0.13, "HISS": -0.02, "HSE06, relaxed": 0.24}, {"member": "cell 5, site 81 (InGaZn2)", "r²SCAN": 0.48, "HSE06": 0.27, "DD-PBE0": -0.13, "HISS": 0.0, "HSE06, relaxed": 0.24}, {"member": "cell 6, site 116 (InZn3)", "note": "A form of it settled lower while its hops were searched.", "r²SCAN": 0.31, "HSE06": 0.03, "DD-PBE0": -0.38, "HISS": -0.3, "HSE06, relaxed": 0.0}, {"member": "cell 6, site 156 (Ga2Zn)", "note": "A form of it settled lower while its hops were searched.", "r²SCAN": 0.73, "DD-PBE0": 0.19, "HISS": 0.34, "HSE06, relaxed": 0.55}, {"member": "cell 7, site 108 (GaZn2)", "note": "Its defect led to a lower form of the cell.", "r²SCAN": 0.66, "HSE06": 0.47, "DD-PBE0": 0.06, "HSE06, relaxed": 0.44}, {"member": "cell 7, site 139 (GaZn3)", "r²SCAN": 0.5, "HSE06": 0.32, "DD-PBE0": -0.09, "HISS": 0.0, "HSE06, relaxed": 0.29}, {"member": "cell 8, site 133 (In2Zn2)", "r²SCAN": 0.73, "HSE06": 0.55, "DD-PBE0": 0.16, "HISS": 0.32, "HSE06, relaxed": 0.52}, {"member": "cell 8, site 79 (Ga2Zn)", "r²SCAN": 0.74, "HSE06": 0.6, "DD-PBE0": 0.2, "HISS": 0.31, "HSE06, relaxed": 0.57}]}, {"quantity": "the energy of filling the same site's vacancy from ½F₂, from charge 0 to +1, with electrons at the conduction edge, in eV", "methods_and_checks": ["Plane-wave PAW DFT in our DFT code, in periodic amorphous cells of about 72 metal atoms that a learned potential quenched and r²SCAN relaxed. r²SCAN found the structures, and the hybrids are single points there. DD-PBE0 has 1/ε∞ of exact exchange, and HISS is a double range-separated hybrid. Each site is an O that was chosen at random, apart from its cell's others. \"HSE06, relaxed\" is no single point, but has each structure converged again in HSE06. At each charge DFT relaxed starting structures about the site. Where a first round of those gave a form of the wanted sort, with an even number of electrons, a learned potential proposed more. The lowest form of that sort was taken, which needn't be the lowest in the cell. Where hops were searched, it then settled, step by step, into any lower minimum that it reaches with its charge kept, either over less than 0.2 eV or, if that minimum is no hop away, by a way no higher than its lowest hop. The film wasn't annealed about it. At +1 it's the ion F⁻ at the chosen O's site, or within 2.5 Å of it. At −1, r²SCAN searched for a form that traps two further electrons on metals, of which one lies within 4.2 Å of that site or of the ion. Where there is none, or the level (+1/−1) lies over the conduction edge, it's a shallow donor as far as this search shows, and any such trap is at most metastable. Its starts had the ion at or beside its site, so that form and level are for an ion that has had no time to diffuse away. Parting into a neutral vacancy and a distant ion is often lower, and is estimated apart, where both were calculated. That adds the vacancy's formation energy to that of the added ion that is its cell's lowest in r²SCAN, with no interaction or barrier. Charge 0 wasn't searched, since all three traps of one electron that we tested gave it to the band in a larger cell. A formation energy has the Fermi level at the same method's conduction edge, counts F from ½F₂ and O from ½O₂ at rest, and has Kumagai and Oba's correction for a charge's images. A level (q/q′) is the Fermi level at which those charges' lowest forms tie. Unless they say otherwise, levels are counted from the same method's conduction edge in the perfect cell, with its atoms at rest, so a positive one is in the band. The valence edge is that cell's highest filled level, and a level under it means that the holes would rather be in the band. Two charges' forms may lie at different places, and what is calculated from both then includes the energy of that move. A site that has no such form, as one that traps nothing, has no value. At 30 sites of ten such defects in three compositions, r²SCAN's search was repeated with up to twice the starts and other random shakes. Of their 55 forms, 51 kept their energy within 0.05 eV. The other four differed by 0.3 to 0.5 eV (20 to 35% of r²SCAN's mean gap), two each way, so a search can miss a lower form. The two that fell were among the five traps beside F or Cl, so the level (+1/−1) may well be too high, there by 0.15 eV. In cells four times as large, relaxed again in r²SCAN at the lower cutoff and with no new search, 55 formation energies moved by 0.13 eV, and 39 levels by 0.12 (root mean squares; both about 9% of that gap). Those of charged added O, of two holes and of two trapped electrons moved by up to 0.5. At the same structures, 16 r²SCAN levels differed in VASP by 0.04 eV, and 47 formation energies by 0.08 (root mean squares; 3 and 6% of that gap). From each method's conduction edge, 27 two-electron levels of added O, and of N, F or Cl in an O's place, lay on average 0.60 eV higher in r²SCAN than in the RPA with G₀W₀'s edge, and 0.42 higher in HSE06 (20 and 14% of G₀W₀'s gap). DD-PBE0's and HISS's differed from the RPA's by 2 and 4% of it (root mean squares). No energy or level of this defect in an amorphous film was compared with a measurement, so those and their trends with composition are unchecked. In crystals, the enthalpies of making ZnF₂ and GaF₃ from their metals' oxides and F₂, with O₂ given off, were compared with measured ones, at 298 K and with r²SCAN's harmonic modes. HSE06's were 2.5% off (0.05 eV for each F; a root mean square), within our bar of 0.2 eV, r²SCAN's and DD-PBE0's 3%, and HISS's 6%. In crystalline In₂O₃ and ZnO, r²SCAN's search found no form that traps further electrons. That agrees with measured films of In₂O₃ and (Mg,Zn)O, in which F is a shallow donor, though most of their F gives no carrier. HSE06's gap of amorphous InGaZnO₄ is 21% under measured ones, and DD-PBE0's and HISS's are 8 to 9% over."], "members": [{"member": "cell 1, site 73 (In2Zn2)", "r²SCAN": -4.27, "HSE06": -3.92, "DD-PBE0": -3.61, "HISS": -4.15, "HSE06, relaxed": -3.86}, {"member": "cell 2, site 115 (InGaZn2)", "r²SCAN": -4.79, "HSE06": -4.45, "DD-PBE0": -4.14, "HISS": -4.64, "HSE06, relaxed": -4.42}, {"member": "cell 2, site 126 (In3Zn)", "r²SCAN": -4.34, "HSE06": -3.93, "DD-PBE0": -3.61, "HISS": -4.13, "HSE06, relaxed": -3.9}, {"member": "cell 3, site 109 (In2Zn2)", "r²SCAN": -4.52, "HSE06": -4.17, "DD-PBE0": -3.86, "HISS": -4.4}, {"member": "cell 4, site 107 (InZn2)", "r²SCAN": -4.49, "HSE06": -4.1, "DD-PBE0": -3.77, "HISS": -4.22, "HSE06, relaxed": -4.06}, {"member": "cell 4, site 136 (InGaZn2)", "r²SCAN": -3.93, "HSE06": -3.53, "DD-PBE0": -3.2, "HISS": -3.59, "HSE06, relaxed": -3.49}, {"member": "cell 5, site 159 (Ga2Zn)", "r²SCAN": -4.29, "HSE06": -3.91, "DD-PBE0": -3.57, "HISS": -3.97, "HSE06, relaxed": -3.88}, {"member": "cell 5, site 81 (InGaZn2)", "r²SCAN": -4.33, "HSE06": -3.91, "DD-PBE0": -3.58, "HISS": -4.01, "HSE06, relaxed": -3.88}, {"member": "cell 6, site 116 (InZn3)", "r²SCAN": -4.16, "HSE06": -3.63, "DD-PBE0": -3.27, "HISS": -3.62, "HSE06, relaxed": -3.6}, {"member": "cell 6, site 156 (Ga2Zn)", "r²SCAN": -5.01, "HSE06": -4.73, "DD-PBE0": -4.4, "HISS": -4.9, "HSE06, relaxed": -4.69}, {"member": "cell 7, site 108 (GaZn2)", "note": "Its defect led to a lower form of the cell.", "r²SCAN": -4.78, "HSE06": -4.39, "DD-PBE0": -4.04, "HISS": -4.41, "HSE06, relaxed": -4.35}, {"member": "cell 7, site 139 (GaZn3)", "r²SCAN": -4.46, "HSE06": -4.07, "DD-PBE0": -3.73, "HISS": -4.14, "HSE06, relaxed": -4.04}, {"member": "cell 8, site 133 (In2Zn2)", "r²SCAN": -4.79, "HSE06": -4.34, "DD-PBE0": -4.0, "HISS": -4.43, "HSE06, relaxed": -4.3}, {"member": "cell 8, site 79 (Ga2Zn)", "r²SCAN": -4.79, "HSE06": -4.44, "DD-PBE0": -4.08, "HISS": -4.4, "HSE06, relaxed": -4.4}], "agreement": {"margin": 0.05, "all methods": {"on_each_member's_sign": {"agree": 14, "disagree": 0}, "on_each_pair's_order": {"agree": 71, "disagree": 1, "too_close_to_tell": 19}}, "HSE06 against r²SCAN": {"on_each_member's_sign": {"agree": 14, "disagree": 0}, "on_each_pair's_order": {"agree": 77, "disagree": 0, "too_close_to_tell": 14}, "mean_difference": 0.388, "mean_absolute_difference_as_percent_of_the_mean_size": 8.6, "mean_absolute_difference_in_changes_between_members_as_percent_of_their_mean_size": 18.1}, "DD-PBE0 against r²SCAN": {"on_each_member's_sign": {"agree": 14, "disagree": 0}, "on_each_pair's_order": {"agree": 77, "disagree": 0, "too_close_to_tell": 14}, "mean_difference": 0.721, "mean_absolute_difference_as_percent_of_the_mean_size": 16.0, "mean_absolute_difference_in_changes_between_members_as_percent_of_their_mean_size": 20.9}, "HISS against r²SCAN": {"on_each_member's_sign": {"agree": 14, "disagree": 0}, "on_each_pair's_order": {"agree": 71, "disagree": 1, "too_close_to_tell": 19}, "mean_difference": 0.281, "mean_absolute_difference_as_percent_of_the_mean_size": 6.3, "mean_absolute_difference_in_changes_between_members_as_percent_of_their_mean_size": 40.9}, "HSE06, relaxed against r²SCAN": {"on_each_member's_sign": {"agree": 13, "disagree": 0}, "on_each_pair's_order": {"agree": 65, "disagree": 0, "too_close_to_tell": 13}, "mean_difference": 0.428, "mean_absolute_difference_as_percent_of_the_mean_size": 9.5, "mean_absolute_difference_in_changes_between_members_as_percent_of_their_mean_size": 17.1}}}, {"quantity": "the energy of filling the same site's vacancy from ½F₂, from charge +2 to +1, with electrons at the conduction edge, in eV", "methods_and_checks": ["Plane-wave PAW DFT in our DFT code, in periodic amorphous cells of about 72 metal atoms that a learned potential quenched and r²SCAN relaxed. r²SCAN found the structures, and the hybrids are single points there. DD-PBE0 has 1/ε∞ of exact exchange, and HISS is a double range-separated hybrid. Each site is an O that was chosen at random, apart from its cell's others. \"HSE06, relaxed\" is no single point, but has each structure converged again in HSE06. At each charge DFT relaxed starting structures about the site. Where a first round of those gave a form of the wanted sort, with an even number of electrons, a learned potential proposed more. The lowest form of that sort was taken, which needn't be the lowest in the cell. Where hops were searched, it then settled, step by step, into any lower minimum that it reaches with its charge kept, either over less than 0.2 eV or, if that minimum is no hop away, by a way no higher than its lowest hop. The film wasn't annealed about it. At +1 it's the ion F⁻ at the chosen O's site, or within 2.5 Å of it. At −1, r²SCAN searched for a form that traps two further electrons on metals, of which one lies within 4.2 Å of that site or of the ion. Where there is none, or the level (+1/−1) lies over the conduction edge, it's a shallow donor as far as this search shows, and any such trap is at most metastable. Its starts had the ion at or beside its site, so that form and level are for an ion that has had no time to diffuse away. Parting into a neutral vacancy and a distant ion is often lower, and is estimated apart, where both were calculated. That adds the vacancy's formation energy to that of the added ion that is its cell's lowest in r²SCAN, with no interaction or barrier. Charge 0 wasn't searched, since all three traps of one electron that we tested gave it to the band in a larger cell. A formation energy has the Fermi level at the same method's conduction edge, counts F from ½F₂ and O from ½O₂ at rest, and has Kumagai and Oba's correction for a charge's images. A level (q/q′) is the Fermi level at which those charges' lowest forms tie. Unless they say otherwise, levels are counted from the same method's conduction edge in the perfect cell, with its atoms at rest, so a positive one is in the band. The valence edge is that cell's highest filled level, and a level under it means that the holes would rather be in the band. Two charges' forms may lie at different places, and what is calculated from both then includes the energy of that move. A site that has no such form, as one that traps nothing, has no value. At 30 sites of ten such defects in three compositions, r²SCAN's search was repeated with up to twice the starts and other random shakes. Of their 55 forms, 51 kept their energy within 0.05 eV. The other four differed by 0.3 to 0.5 eV (20 to 35% of r²SCAN's mean gap), two each way, so a search can miss a lower form. The two that fell were among the five traps beside F or Cl, so the level (+1/−1) may well be too high, there by 0.15 eV. In cells four times as large, relaxed again in r²SCAN at the lower cutoff and with no new search, 55 formation energies moved by 0.13 eV, and 39 levels by 0.12 (root mean squares; both about 9% of that gap). Those of charged added O, of two holes and of two trapped electrons moved by up to 0.5. At the same structures, 16 r²SCAN levels differed in VASP by 0.04 eV, and 47 formation energies by 0.08 (root mean squares; 3 and 6% of that gap). From each method's conduction edge, 27 two-electron levels of added O, and of N, F or Cl in an O's place, lay on average 0.60 eV higher in r²SCAN than in the RPA with G₀W₀'s edge, and 0.42 higher in HSE06 (20 and 14% of G₀W₀'s gap). DD-PBE0's and HISS's differed from the RPA's by 2 and 4% of it (root mean squares). No energy or level of this defect in an amorphous film was compared with a measurement, so those and their trends with composition are unchecked. In crystals, the enthalpies of making ZnF₂ and GaF₃ from their metals' oxides and F₂, with O₂ given off, were compared with measured ones, at 298 K and with r²SCAN's harmonic modes. HSE06's were 2.5% off (0.05 eV for each F; a root mean square), within our bar of 0.2 eV, r²SCAN's and DD-PBE0's 3%, and HISS's 6%. In crystalline In₂O₃ and ZnO, r²SCAN's search found no form that traps further electrons. That agrees with measured films of In₂O₃ and (Mg,Zn)O, in which F is a shallow donor, though most of their F gives no carrier. HSE06's gap of amorphous InGaZnO₄ is 21% under measured ones, and DD-PBE0's and HISS's are 8 to 9% over."], "members": [{"member": "cell 1, site 73 (In2Zn2)", "r²SCAN": -5.03, "DD-PBE0": -5.79, "HISS": -6.2}, {"member": "cell 2, site 115 (InGaZn2)", "r²SCAN": -4.37, "HSE06": -4.44, "DD-PBE0": -4.93, "HISS": -5.14, "HSE06, relaxed": -4.46}, {"member": "cell 2, site 126 (In3Zn)", "r²SCAN": -3.71, "HSE06": -3.76, "DD-PBE0": -4.26, "HISS": -4.55, "HSE06, relaxed": -3.79}, {"member": "cell 3, site 109 (In2Zn2)", "r²SCAN": -4.48, "HSE06": -4.57, "DD-PBE0": -5.07, "HISS": -5.35, "HSE06, relaxed": -4.62}, {"member": "cell 4, site 107 (InZn2)", "r²SCAN": -4.42, "HSE06": -4.37, "DD-PBE0": -4.82, "HISS": -4.9, "HSE06, relaxed": -4.4}, {"member": "cell 4, site 136 (InGaZn2)", "r²SCAN": -3.7, "HSE06": -3.75, "DD-PBE0": -4.22, "HISS": -4.4, "HSE06, relaxed": -3.76}, {"member": "cell 5, site 159 (Ga2Zn)", "r²SCAN": -4.08, "HSE06": -4.03, "DD-PBE0": -4.49, "HISS": -4.56, "HSE06, relaxed": -4.04}, {"member": "cell 5, site 81 (InGaZn2)", "r²SCAN": -5.0, "HSE06": -5.08, "DD-PBE0": -5.57, "HISS": -5.84, "HSE06, relaxed": -5.08}, {"member": "cell 6, site 116 (InZn3)", "r²SCAN": -4.36, "HSE06": -4.47, "DD-PBE0": -4.98, "HISS": -5.3, "HSE06, relaxed": -4.48}, {"member": "cell 6, site 156 (Ga2Zn)", "r²SCAN": -4.09, "HSE06": -3.97, "DD-PBE0": -4.46, "HISS": -4.69, "HSE06, relaxed": -3.99}, {"member": "cell 7, site 108 (GaZn2)", "note": "Its defect led to a lower form of the cell.", "r²SCAN": -4.67, "HSE06": -4.65, "DD-PBE0": -5.09, "HSE06, relaxed": -4.68}, {"member": "cell 7, site 139 (GaZn3)", "r²SCAN": -4.88, "HSE06": -4.88, "DD-PBE0": -5.36, "HISS": -5.53, "HSE06, relaxed": -4.9}, {"member": "cell 8, site 133 (In2Zn2)", "HISS": -6.0}, {"member": "cell 8, site 79 (Ga2Zn)", "r²SCAN": -4.96, "HSE06": -5.12, "DD-PBE0": -5.61, "HISS": -5.89, "HSE06, relaxed": -5.14}]}, {"quantity": "the barrier of the lowest hop found at charge +1 (F moves to another place), in eV", "methods_and_checks": ["Plane-wave PAW DFT in our DFT code, in periodic amorphous cells of about 72 metal atoms that a learned potential quenched and r²SCAN relaxed. r²SCAN found the structures, and the hybrids are single points there. DD-PBE0 has 1/ε∞ of exact exchange, and HISS is a double range-separated hybrid. Each site is an O that was chosen at random, apart from its cell's others. \"HSE06, relaxed\" is no single point, but has each structure converged again in HSE06. At each charge DFT relaxed starting structures about the site. Where a first round of those gave a form of the wanted sort, with an even number of electrons, a learned potential proposed more. The lowest form of that sort was taken, which needn't be the lowest in the cell. Where hops were searched, it then settled, step by step, into any lower minimum that it reaches with its charge kept, either over less than 0.2 eV or, if that minimum is no hop away, by a way no higher than its lowest hop. The film wasn't annealed about it. At +1 it's the ion F⁻ at the chosen O's site, or within 2.5 Å of it. At −1, r²SCAN searched for a form that traps two further electrons on metals, of which one lies within 4.2 Å of that site or of the ion. Where there is none, or the level (+1/−1) lies over the conduction edge, it's a shallow donor as far as this search shows, and any such trap is at most metastable. Its starts had the ion at or beside its site, so that form and level are for an ion that has had no time to diffuse away. Parting into a neutral vacancy and a distant ion is often lower, and is estimated apart, where both were calculated. That adds the vacancy's formation energy to that of the added ion that is its cell's lowest in r²SCAN, with no interaction or barrier. Charge 0 wasn't searched, since all three traps of one electron that we tested gave it to the band in a larger cell. A hop moves the defect by over 1.5 Å, or changes which anions are bonded to each other. It keeps its charge all the way, and in r²SCAN has a barrier back of at least 0.15 eV. Ways on which the charge leaves for a band weren't aimed at, and don't count. A move of under 2.5 Å counts only if the ion both loses a metal and gains one. Changing places with an O was hardly searched. A hop may only cross the void that it's in, and leaving that can take several times as much, so the lowest doesn't show how mobile it is. Its hops were aimed at places between the film's atoms. Most leave its own site vacant, though an O may move in. Those by way of a second vacancy, which may be far lower, weren't searched. A hop's barrier is r²SCAN's highest saddle over the start, with no zero-point energy or correction for images. Where it has several, those within 0.1 eV of that one were tested too, and some lower ones, as where its prefactor is large. Its rate adds the waiting time over any of them that lengthens the wait by a quarter or more in some method. An untested one may still be the slowest. A rate is along that one way, and counts no time in any minimum but the start. A hop's end may fall further. A single hop may be undone, so these aren't the activation energies of diffusion. A hop is a site's lowest of its sort in r²SCAN, even where the defect would sooner ionise. A site has no value where none of that sort was converged, and may have none where its search suggests a lower one, so those that have one needn't be typical. Nor has it one in a method in which the hop is shallow, with a filled level at its start or a counted saddle over the conduction edge or within 0.3 eV of it. Of a site's hops that end with the same sort of bonds among anions, only the lowest counts, and none does where a lower way was left unjoined. At 14 sites of seven such defects in two compositions, r²SCAN's search was repeated with about twice the starts and paths. Two, of F and Cl in an O's place, found lower starts and hadn't ended. Of the others' 14 lowest barriers, eight stayed within 0.05 eV, and six fell, by 3 to 23%, so a lower hop is often missed. Converged again in cells four times as large, in r²SCAN at the lower cutoff, 13 barriers moved by 0.06 eV (root mean square; 4% of their mean), and one of them by about 20%. Another, which moves 26 atoms, didn't converge there. At the same structures, 94 r²SCAN barriers, none of them O₂'s, differed in VASP by 0.05 eV (root mean square; 4% of their mean), and the oxide ion's by 9%. Against the RPA at the same structures, 131 barriers of F, Cl, N₂ and the oxide ion differed by 8% in r²SCAN, 4% in HSE06, 5% in DD-PBE0 and 14% in HISS (root mean squares, over their mean of 1.3 eV). These defects' prefactors weren't tested, and nor was the harmonic approximation. We know of no measured barrier or rate that is surely this defect's, so these values are unchecked."], "members": [{"member": "cell 1, site 73 (In2Zn2)", "note": "It starts from a lower form than the first search's, into which it settled.", "r²SCAN": 1.66, "HSE06": 1.68, "DD-PBE0": 1.66, "HISS": 1.66, "HSE06, relaxed": 1.68}, {"member": "cell 2, site 115 (InGaZn2)", "note": "Its own metals are InZn2.", "r²SCAN": 1.71, "HSE06": 1.77, "DD-PBE0": 1.8, "HISS": 1.9, "HSE06, relaxed": 1.77}, {"member": "cell 2, site 126 (In3Zn)", "note": "Its own metals are In2Zn.", "r²SCAN": 1.46, "HSE06": 1.47, "DD-PBE0": 1.48, "HISS": 1.52, "HSE06, relaxed": 1.48}, {"member": "cell 3, site 120 (InZn2)", "note": "Its own metals are InZn.", "r²SCAN": 2.05, "HSE06": 2.05, "DD-PBE0": 2.04, "HISS": 2.02, "HSE06, relaxed": 2.05}, {"member": "cell 4, site 136 (InGaZn2)", "note": "Its own metals are InZn2.", "r²SCAN": 0.54, "HISS": 0.6}, {"member": "cell 5, site 159 (Ga2Zn)", "r²SCAN": 1.21, "HSE06": 1.37, "DD-PBE0": 1.38, "HISS": 1.47, "HSE06, relaxed": 1.36}, {"member": "cell 5, site 81 (InGaZn2)", "note": "Its own metals are InZn2.", "r²SCAN": 1.52, "HSE06": 1.65, "DD-PBE0": 1.67, "HISS": 1.74, "HSE06, relaxed": 1.65}, {"member": "cell 6, site 116 (InZn3)", "note": "Its own metals are InZn. It starts from a lower form than the first search's, into which it settled.", "r²SCAN": 1.49, "HSE06": 1.55, "DD-PBE0": 1.57, "HISS": 1.66, "HSE06, relaxed": 1.55}, {"member": "cell 6, site 156 (Ga2Zn)", "note": "Its own metals are Ga2.", "r²SCAN": 1.42, "HSE06": 1.44, "DD-PBE0": 1.47, "HISS": 1.58, "HSE06, relaxed": 1.44}, {"member": "cell 7, site 139 (GaZn3)", "r²SCAN": 1.9, "HSE06": 1.9, "DD-PBE0": 1.91, "HISS": 1.91, "HSE06, relaxed": 1.9}, {"member": "cell 8, site 79 (Ga2Zn)", "note": "Its own metals are GaZn.", "r²SCAN": 2.17, "HSE06": 2.34, "DD-PBE0": 2.35, "HISS": 2.47, "HSE06, relaxed": 2.35}]}, {"quantity": "the barrier of the lowest hop found at charge +1 (F changes places with an O), in eV", "methods_and_checks": ["Plane-wave PAW DFT in our DFT code, in periodic amorphous cells of about 72 metal atoms that a learned potential quenched and r²SCAN relaxed. r²SCAN found the structures, and the hybrids are single points there. DD-PBE0 has 1/ε∞ of exact exchange, and HISS is a double range-separated hybrid. Each site is an O that was chosen at random, apart from its cell's others. \"HSE06, relaxed\" is no single point, but has each structure converged again in HSE06. At each charge DFT relaxed starting structures about the site. Where a first round of those gave a form of the wanted sort, with an even number of electrons, a learned potential proposed more. The lowest form of that sort was taken, which needn't be the lowest in the cell. Where hops were searched, it then settled, step by step, into any lower minimum that it reaches with its charge kept, either over less than 0.2 eV or, if that minimum is no hop away, by a way no higher than its lowest hop. The film wasn't annealed about it. At +1 it's the ion F⁻ at the chosen O's site, or within 2.5 Å of it. At −1, r²SCAN searched for a form that traps two further electrons on metals, of which one lies within 4.2 Å of that site or of the ion. Where there is none, or the level (+1/−1) lies over the conduction edge, it's a shallow donor as far as this search shows, and any such trap is at most metastable. Its starts had the ion at or beside its site, so that form and level are for an ion that has had no time to diffuse away. Parting into a neutral vacancy and a distant ion is often lower, and is estimated apart, where both were calculated. That adds the vacancy's formation energy to that of the added ion that is its cell's lowest in r²SCAN, with no interaction or barrier. Charge 0 wasn't searched, since all three traps of one electron that we tested gave it to the band in a larger cell. A hop moves the defect by over 1.5 Å, or changes which anions are bonded to each other. It keeps its charge all the way, and in r²SCAN has a barrier back of at least 0.15 eV. Ways on which the charge leaves for a band weren't aimed at, and don't count. A move of under 2.5 Å counts only if the ion both loses a metal and gains one. Changing places with an O was hardly searched. A hop may only cross the void that it's in, and leaving that can take several times as much, so the lowest doesn't show how mobile it is. Its hops were aimed at places between the film's atoms. Most leave its own site vacant, though an O may move in. Those by way of a second vacancy, which may be far lower, weren't searched. A hop's barrier is r²SCAN's highest saddle over the start, with no zero-point energy or correction for images. Where it has several, those within 0.1 eV of that one were tested too, and some lower ones, as where its prefactor is large. Its rate adds the waiting time over any of them that lengthens the wait by a quarter or more in some method. An untested one may still be the slowest. A rate is along that one way, and counts no time in any minimum but the start. A hop's end may fall further. A single hop may be undone, so these aren't the activation energies of diffusion. A hop is a site's lowest of its sort in r²SCAN, even where the defect would sooner ionise. A site has no value where none of that sort was converged, and may have none where its search suggests a lower one, so those that have one needn't be typical. Nor has it one in a method in which the hop is shallow, with a filled level at its start or a counted saddle over the conduction edge or within 0.3 eV of it. Of a site's hops that end with the same sort of bonds among anions, only the lowest counts, and none does where a lower way was left unjoined. At 14 sites of seven such defects in two compositions, r²SCAN's search was repeated with about twice the starts and paths. Two, of F and Cl in an O's place, found lower starts and hadn't ended. Of the others' 14 lowest barriers, eight stayed within 0.05 eV, and six fell, by 3 to 23%, so a lower hop is often missed. Converged again in cells four times as large, in r²SCAN at the lower cutoff, 13 barriers moved by 0.06 eV (root mean square; 4% of their mean), and one of them by about 20%. Another, which moves 26 atoms, didn't converge there. At the same structures, 94 r²SCAN barriers, none of them O₂'s, differed in VASP by 0.05 eV (root mean square; 4% of their mean), and the oxide ion's by 9%. Against the RPA at the same structures, 131 barriers of F, Cl, N₂ and the oxide ion differed by 8% in r²SCAN, 4% in HSE06, 5% in DD-PBE0 and 14% in HISS (root mean squares, over their mean of 1.3 eV). These defects' prefactors weren't tested, and nor was the harmonic approximation. We know of no measured barrier or rate that is surely this defect's, so these values are unchecked."], "members": [{"member": "cell 3, site 109 (In2Zn2)", "note": "Its own metals are In2Zn.", "r²SCAN": 2.02, "HSE06": 2.05, "DD-PBE0": 2.06, "HISS": 2.08, "HSE06, relaxed": 2.05}, {"member": "cell 7, site 108 (GaZn2)", "note": "Its defect led to a lower form of the cell. ", "r²SCAN": 2.41, "HSE06": 2.54, "DD-PBE0": 2.57, "HISS": 2.71, "HSE06, relaxed": 2.54}, {"member": "cell 8, site 133 (In2Zn2)", "note": "Its own metals are In2Zn.", "r²SCAN": 1.89, "HSE06": 1.95, "DD-PBE0": 1.95, "HISS": 2.02, "HSE06, relaxed": 1.95}], "agreement": {"margin": 0.05, "all methods": {"on_each_member's_sign": {"agree": 3, "disagree": 0}, "on_each_pair's_order": {"agree": 3, "disagree": 0}}, "HSE06 against r²SCAN": {"on_each_member's_sign": {"agree": 3, "disagree": 0}, "on_each_pair's_order": {"agree": 3, "disagree": 0}, "mean_difference": 0.0733, "mean_absolute_difference_as_percent_of_the_mean_size": 3.5, "mean_absolute_difference_in_changes_between_members_as_percent_of_their_mean_size": 19.2}, "DD-PBE0 against r²SCAN": {"on_each_member's_sign": {"agree": 3, "disagree": 0}, "on_each_pair's_order": {"agree": 3, "disagree": 0}, "mean_difference": 0.0867, "mean_absolute_difference_as_percent_of_the_mean_size": 4.1, "mean_absolute_difference_in_changes_between_members_as_percent_of_their_mean_size": 23.1}, "HISS against r²SCAN": {"on_each_member's_sign": {"agree": 3, "disagree": 0}, "on_each_pair's_order": {"agree": 3, "disagree": 0}, "mean_difference": 0.163, "mean_absolute_difference_as_percent_of_the_mean_size": 7.8, "mean_absolute_difference_in_changes_between_members_as_percent_of_their_mean_size": 46.2}, "HSE06, relaxed against r²SCAN": {"on_each_member's_sign": {"agree": 3, "disagree": 0}, "on_each_pair's_order": {"agree": 3, "disagree": 0}, "mean_difference": 0.0733, "mean_absolute_difference_as_percent_of_the_mean_size": 3.5, "mean_absolute_difference_in_changes_between_members_as_percent_of_their_mean_size": 19.2}}}]}